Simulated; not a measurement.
{"formula": "SrNb2O3(PO4)2", "space_group": "R-3m", "property": "elastic stiffness", "method": {"name": "r²SCAN, from the stresses under strains of about 1% with the atoms relaxed, at 0 K", "program": "dft", "known_error": "In our tests of r²SCAN on semiconductors and insulators without moments, the bulk modulus was typically 6% from the measured one (167 crystals), and the shear modulus 4%, mostly too high (57)."}, "notes": ["The constants are the independent ones, in Voigt's notation, with x along a and y in the plane of a and b.", "The first three moduli are a polycrystal's, as Hill's means of Reuss's and Voigt's bounds, and they give the sound speeds and the Debye temperature. The hydrostatic bulk modulus is a single crystal's, in the limit of zero pressure. The minimum conductivity is Cahill's estimate of what vibrations alone would carry in the same solid fully disordered, at high temperature, and isn't the crystal's.", "An elastically stable crystal can still have unstable vibrations.", "The remaining notes are on the crystal's structure and ground state.", "The gap in r²SCAN is typically 20 to 30% too narrow, by our tests."], "structure": {"cell": {"a": 5.273, "c": 27.755}, "sites": [["Sr", "3a", 0, 0, 0], ["Nb", "6c", 0, 0, 0.127], ["P", "6c", 0, 0, 0.3934], ["O", "6c", 0, 0, 0.3394], ["O", "9d", 0.5, 0, 0.5], ["O", "18h", 0.1591, 0.8409, 0.5868]], "relaxed_in": "r²SCAN", "starting_structure": "a calculated one, made by putting other elements into a structure from the Materials Project or the Crystallography Open Database and relaxing it with the learned potential PET-OMat"}, "values": {"bulk_modulus_GPa": 93.1, "shear_modulus_GPa": 55.9, "young_modulus_GPa": 140, "poisson_ratio": 0.25, "elastically_stable": true, "elastic_constants_GPa": {"C11": 214, "C12": 80.8, "C13": 45.5, "C33": 117, "C44": 54.1, "C14": 21.3}, "density_g_per_cm3": 3.81, "hydrostatic_bulk_modulus_GPa": 87.4, "bulk_modulus_bounds_GPa": [87.4, 98.8], "shear_modulus_bounds_GPa": [51.9, 59.9], "universal_anisotropy_index": 0.9, "bulk_over_shear_modulus": 1.66, "young_moduli_along_x_y_z_GPa": [161, 161, 103], "linear_compressibilities_along_x_y_z_per_TPa": [2.35, 2.35, 6.74], "longitudinal_sound_speed_km_per_s": 6.63, "transverse_sound_speed_km_per_s": 3.83, "mean_sound_speed_km_per_s": 4.25, "debye_temperature_K": 526, "minimum_lattice_thermal_conductivity_W_per_m_K": 1.4}, "ground_state": {"method": "r²SCAN", "program": "dft", "energy_above_hull_meV_per_atom": 32, "magnetic_order": "none"}, "run_times": {"this_property": ["r²SCAN relaxation in a fixed cell for the elastic constants, 5 runs (16 atoms, 108 k-points): from 6 s (3 steps) to 16 s (7 steps) on 16 vCPUs (AMD EPYC), summing to 63 s."]}}